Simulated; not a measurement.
{"formula": "Hf3ZrCo2", "space_group": "Pmc2_1", "property": "optical response and colour of a metal", "method": {"name": "r²SCAN", "program": "dft", "known_error": "In our tests on 21 metals, its reflectance near 633 nm missed the measured one by 4 percentage points in the median, but by 19 to 28 in copper, TiN and AuAl₂, and in an earlier test by 38 in VN."}, "notes": ["The spectrum is that of independent particles, without local fields or spin–orbit coupling. The free electrons' damping isn't calculated, but taken as 0.1 eV. The transitions between bands are smeared by 0.1 eV, and their lifetimes, which would smooth peaks and dips, are left out.", "A reflectance is a flat surface's at normal incidence, and the colour is that of its mirror reflection in daylight. They and ε are means over polarisations. The film is free-standing and has that mean ε, and the sunlight is AM1.5G. The sphere is far smaller than the wavelength, and a value for a range is a mean over photon energy. The dip is the lowest clear local minimum from 390 to 750 nm, and its place is only rough.", "The lowest plasmon is taken as the first energy at which ε₁ rises through zero with an ε₂ under 2, or under 5 if that zero is sharp. The strongest peak of energy loss can lie far higher. Over 8 eV ε₁ often grazes zero, so the plasmon can be many eV wide, and another zero could have counted. Its energy hasn't been tested against measurement.", "The remaining notes are on the crystal's structure and ground state.", "r²SCAN puts the magnetic metals Cr, Fe and Co too low in energy beside many of their compounds, so one that has been made can seem unstable, most of all where that element is among its competing phases."], "structure": {"cell": {"a": 4.387, "b": 7.799, "c": 6.338}, "sites": [["Hf", "2a", 0, 0.077, 0], ["Hf", "2a", 0, 0.335, 0.366], ["Hf", "2b", 0.5, 0.1629, 0.66], ["Zr", "2b", 0.5, 0.4191, 0.0251], ["Co", "2a", 0, 0.3328, 0.7658], ["Co", "2b", 0.5, 0.1633, 0.2591]], "relaxed_in": "r²SCAN", "starting_structure": "a calculated one from the Alexandria database"}, "values": {"unscreened_plasma_energy_of_free_electrons_eV": 3.0, "least_unscreened_plasma_energy_over_polarisations_eV": 2.39, "polarisation_of_plasmon_and_onset": "along c", "lowest_plasmon_eV": 17.01, "interband_onset_eV": null, "reflectance_percent": {"450 nm": 53, "550 nm": 50, "633 nm": 51, "650 nm": 52}, "permittivity_at_633_nm": {"ε1": 6.1, "ε2": 21}, "dip_in_reflectance": {"wavelength_nm": 570, "reflectance_percent": 50}, "interband_ε2": {"0.5 eV": 48, "0.75 eV": 30, "1 eV": 23, "1.25 eV": 25, "1.5 eV": 27, "2 eV": 21, "3 eV": 20, "5 eV": 10}, "colour_CIELAB": {"L*": 77, "a*": 1, "b*": -3, "C*": 3}, "sunlight_absorbed_by_an_opaque_piece_percent": 46, "daylight_through_a_10_nm_film_percent": 20, "width_of_hyperbolic_range_eV": 0.0, "absorption_of_a_small_sphere_in_water_um2_per_um3": {"400 to 700 nm": 10, "700 to 1350 nm": 4.3}, "mean_interband_ε2_from_800_to_2500_nm": 29}, "ground_state": {"method": "r²SCAN", "program": "dft", "energy_above_hull_meV_per_atom": 68, "magnetic_order": "none"}, "notes_on_the_results": {"notes": ["The free electrons' plasma energy is 3.00 eV (3.1 along a, 2.4 along b and 3.4 along c). The plasmon is given for light polarised along c, where the crystal conducts best. That polarisation's ε₁ first rises through zero at 0.81 eV, but with an ε₂ of 32 that is too damped to count as a plasmon. The lowest zero that is sharp, or has little loss, is the plasmon at 17.01 eV.", "For light polarised along c, the ε₂ of the transitions between bands is already over 1 at 0.3 eV, the lowest energy that is looked at, so no onset is given. A clear window, in which it stays under 1 just above the plasmon, is looked for only where the plasmon lies under 5 eV.", "At 633 nm, depending on the polarisation, it reflects 46% along a, 53% along b and 54% along c, a contrast of 7 points by the unrounded values.", "The absorption of a small sphere of it in water has no strong, clear peak between 0.5 and 5 eV, but rises to 53 μm² per μm³ by 5 eV. The sphere's plasmon needs ε₁ near −3.5 and a small ε₂.", "From 2.87 eV to 3.45 eV, ε₁ is negative for one polarisation and positive for another, and that is the widest of several such stretches. But to count as hyperbolic it has to be larger in size than ε₂ in both, and no such range is 0.05 eV wide. Within that stretch it comes nearest at 3.22 eV, where ε is 2.7 + 19i along a, −0.54 + 18i along b and −2.3 + 17i along c."]}, "run_times": {"this_property": ["r²SCAN single point with independent-particle optics (12 atoms, 280 k-points, 140-point k-mesh for the optics, 250 bands, k·p interpolation between the k-points): 3.2 min on 4 vCPUs (AMD EPYC)."]}}